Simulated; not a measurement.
{"formula": "BaTaSe3", "space_group": "P6_3/mmc", "property": "Bader charges", "method": {"name": "r²SCAN+rVV10, with Bader's analysis of the density", "program": "our DFT code", "known_error": "In our tests on over 100 crystals, our DFT code's and VASP's mean charges of an element differed by 0.01 e in the median, and by about 0.3 e at most, in perchlorates, where our DFT code's match a calculation with all the electrons."}, "notes": ["A Bader charge is not an oxidation state: in a salt it's usually smaller, and in an alloy it also counts how the atoms share the space.", "Our own script averages the atoms' charges, and gives any maximum of the density on a bond between two like atoms of a non-metal or metalloid to those atoms.", "Electrons between the atoms, as in an electride, count as an atom's unless the density has a maximum there.", "The values leave out spin–orbit coupling."], "structure": {"cell": {"a": 7.178, "c": 5.85}, "sites": [["Ba", "2c", "1/3", "2/3", 0.25], ["Ta", "2a", 0, 0, 0], ["Se", "6h", 0.8265, 0.653, 0.25]], "relaxed_in": "r²SCAN+rVV10", "starting_structure": "a calculated one from the Materials Project"}, "values": {"mean_charges_e": {"Ba": 1.52, "Ta": 1.7, "Se": -1.07}, "mean_basin_volumes_Å3": {"Ba": 27.4, "Ta": 13.3, "Se": 29.9}}, "ground_state": {"method": "r²SCAN+rVV10", "program": "our DFT code", "energy_above_hull_meV_per_atom": 0, "magnetic_order": "none"}, "run_times": {"this_property": ["Our DFT code, r²SCAN+rVV10 single point with Bader charges (10 atoms, 441 k-points): 30 s on 4 vCPUs (AMD EPYC)."]}}